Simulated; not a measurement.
{"formula": "Na2Sc2ThTe6", "space_group": "C2/m", "property": "spin–orbit splittings at the band edges", "method": {"name": "r²SCAN with spin–orbit coupling", "program": "dft", "known_error": "In our tests on 11 semiconductors with no atom heavier than tellurium, r²SCAN's split-off energies were typically 5% under the measured ones (in Carrier and Wei, arXiv:cond-mat/0403409), while its gaps are usually too narrow, and its spin splittings have had only one test against measurement (Sakano et al., arXiv:1205.3005)."}, "notes": ["The bands, and so the gap, were made self-consistent with spin–orbit coupling, with no atom moved.", "The crystal has an inversion, which with time reversal keeps every level twofold, so no band's spins are split.", "Coordinates of k are in the reciprocal axes of the conventional cell.", "The remaining notes are on the crystal's structure and ground state.", "The gap in r²SCAN+rVV10 is typically 20 to 30% too narrow, by our tests.", "With spin–orbit coupling a gap in r²SCAN+rVV10 is usually too narrow, so it needn't be nearer the real one than the gap without."], "caution": "Some of these results are doubtful; see the notes after them.", "structure": {"cell": {"a": 7.391, "b": 12.898, "c": 7.807, "beta": 107.99}, "sites": [["Na", "4g", 0, 0.1599, 0], ["Sc", "4h", 0, 0.3327, 0.5], ["Th", "2c", 0, 0, 0.5], ["Te", "4i", 0.2791, 0, 0.2694], ["Te", "8j", 0.2499, 0.1744, 0.7303]], "relaxed_in": "r²SCAN+rVV10", "starting_structure": "a calculated one from the Alexandria database"}, "values": {"r²SCAN_gap_without_the_coupling_eV": 1.23, "r²SCAN_gap_with_the_coupling_eV": 0.98, "valence_top_at": "Γ", "conduction_bottom_at": "zone-boundary point k = (0.5, 0.5, −0.5)", "valence_spin_splitting_meV": 0, "valence_spin_splitting_coefficient_α_eV_Å": 0, "conduction_spin_splitting_meV": 0, "conduction_spin_splitting_coefficient_α_eV_Å": 0}, "ground_state": {"method": "r²SCAN+rVV10", "program": "dft", "energy_above_hull_meV_per_atom": 24, "magnetic_order": "none"}, "notes_on_the_results": {"notes": ["Without the coupling, the valence edge at Γ has three levels within 355 meV. With it, the second pair of levels there lies 213 meV lower than the first, and the third 973 meV lower. The closest fit to one threefold level has a split-off energy of 817 meV. That doesn't count as a value, since levels so far apart may be unrelated, and fit by chance.", "Without the coupling, the conduction edge isn't a threefold level that lies clear of the other bands, so it gets no split-off energy."]}, "run_times": {"this_property": ["r²SCAN single point, 2 runs (11 atoms): 8 s (3×3×3 k-mesh) and 36 s (5×5×5 k-mesh) on 4 vCPUs (Intel Xeon).", "r²SCAN single point with band energies (11 atoms, 3×3×3 k-mesh, bands at 69 k-points): 15 s on 16 vCPUs (Intel Xeon).", "r²SCAN single point with band energies, 2 runs (11 atoms, 3×3×3 k-mesh): 14 s (bands at 23 k-points) and 15 s (bands at 33 k-points) on 4 vCPUs (Intel Xeon).", "r²SCAN+SOC single point with band energies (11 atoms, 3×3×3 k-mesh, with a search for the band edges over many further k-points): 31 s on 16 vCPUs (Intel Xeon).", "Together these used 17 vCPU-minutes."]}}